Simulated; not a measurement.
{"formula": "Cu2HgSnSeS3", "space_group": "Cm", "property": "point defect", "of": {"defect": "Co on Sn's site"}, "method": {"name": "HSE06 supercell at one k-point, with the atoms held where r²SCAN left them after a search in PBEsol, and corrected for its size", "program": "VASP 6.6.1, with our DFT code for the band gap and the permittivities, our DFT code for the step to the valence-band top, and pydefect 0.10.1 for the correction", "known_error": "Twelve levels of V to Ni in five semiconductors, none an oxide or halide, lay 0.2 eV too near the valence band on average and up to 0.75; those tests had no host whose gap r²SCAN closes. Any check of this hybrid's levels against measurement, here or in the notes, used r²SCAN's step from the supercell's highest filled level to the valence-band top. None was repeated with the hybrid's own step, which is used here. That step is calculated in our DFT code, and is taken to be the same in VASP."}, "notes": ["Charges from +1 to −3 were calculated, in a supercell of 48 atoms whose images lie 10.5 Å apart. There, at one mean-value k-point, away from Γ, VASP relaxed 25 defect structures with PBEsol, and then, with r²SCAN, the best at each charge that the defect held. A relaxation stops, often at its first step in the second functional, once it is predicted to gain under 4 meV more in the first or 8 meV in the second, and that gain is counted. One that runs out of steps may have up to 50 meV left. The size correction (after Kumagai and Oba) uses a static permittivity of 14.2 to 17.0 by axis, from our DFT code's perturbation theory with r²SCAN. That functional gives this crystal next to no gap, so the permittivity is a rough one, from a coarse k-mesh that avoids the points of high symmetry.", "Where Co has a partly filled d or f shell, its levels are less sure, since its structures and spins come from semilocal functionals, and a hybrid too can misplace such a shell.", "Only the nearest neighbours are listed, so longer bonds may be left out.", "The remaining notes are on the crystal's structure and ground state.", "r²SCAN puts Cu's and Ag's filled d levels too high, so such a compound's gap is typically 0.6 to 1.1 eV too narrow, and can close."], "caution": "Some of these results are doubtful; see the notes after them.", "structure": {"cell": {"a": 7.993, "b": 7.996, "c": 6.811, "beta": 125.59}, "sites": [["Cu", "4b", 0, 0.2354, 0], ["Hg", "2a", 0.4927, 0, 0.4815], ["Sn", "2a", 0.9855, 0, 0.4834], ["Se", "2a", 0.3779, 0, 0.7762], ["S", "2a", 0.8892, 0, 0.7654], ["S", "4b", 0.351, 0.2607, 0.2053]], "relaxed_in": "r²SCAN", "starting_structure": "a calculated one from the Open Quantum Materials Database"}, "values": {"host_band_gap_eV": 0.62, "stable_charges": [0, -1, -2], "further_charges_may_be_stable": true, "transition_levels": [{"charges": "0/-1", "above_valence_band_eV": null, "below_conduction_band_eV": null}, {"charges": "-1/-2", "above_valence_band_eV": 0.17, "below_conduction_band_eV": 0.45}]}, "ground_state": {"method": "r²SCAN", "program": "our DFT code", "energy_above_hull_meV_per_atom": 26, "magnetic_order": "none"}, "notes_on_the_results": {"notes": ["VASP then ran HSE06 on five of the defect's structures and on the perfect cell, with the atoms held. Those are the states that were stable in r²SCAN or might become so, with any other spin that lay lowest in PBEsol but that neither of the two could hold, and the hybrid hasn't tested any other charge. The valence-band top is the perfect cell's highest level, moved by HSE06's own step from its k-point to the true top, and the gap of 0.6 eV is HSE06's by our DFT code. Spin–orbit coupling is left out, and may narrow that gap by up to a few tenths of an eV. The step from the perfect cell's highest filled level to the valence-band top is 0.20 eV, by two HSE06 runs in our DFT code on r²SCAN's structures: the perfect supercell at its one k-point, and the crystal's own cell on a k-mesh. Having only one k-point shifts that level, usually downwards through the exact exchange, and counting the step from it cancels that error.", "As the Fermi level rises through the gap, the defect's charge goes from 0 to −1, then −2. (0/−1) isn't settled: at a charge of 0, a further hole may well be held like the one before it, but this method can't show by how much. (−1/−2) lies 0.17 eV above the valence-band top and 0.45 eV below the conduction-band bottom. It isn't known whether the defect can turn positive.", "Counting from the valence-band top, the study from r²SCAN's energies, in the same gap, has (+1/−1) at 0.37 eV.", "At a charge of −1, with four unpaired electrons and 71% of the atoms' spin on one Co, it has 3 S at 2.26 Å and 1 Se at 2.39 Å, where Sn had 3 S at 2.45 Å and 1 Se at 2.56 Å. At a charge of −2, with three unpaired electrons and 90% of the atoms' spin on one Co, it has 3 S at 2.28 Å and 1 Se at 2.42 Å, where Sn had 3 S at 2.45 Å and 1 Se at 2.56 Å.", "In HSE06 some of the charge is in a band at a charge of 0 and −3, so those are left out.", "At a charge of −1, HSE06 leaves a force of 0.7 eV/Å, net of any in the perfect cell, on an atom, so that state might gain up to some tenths of an eV by relaxing.", "These further numbers aren't settled. A state at a charge of 0 isn't counted, since some of the charge is in a band. If it is counted, then by HSE06's own states, at +1, 0, −1, −2 and −3, (0/−1) lies 0.11 eV above the valence-band top. The energy of so spread a hole depends on the cell. At its one k-point, the perfect crystal's highest filled level lies 0.20 eV below the valence-band top, and the hole gains up to 0.12 eV by exchange with itself.", "At least one of VASP's SCFs in the hybrid diverged. Our script discards such an SCF and tries again, with gentler mixing or else by direct minimisation (ALGO = All), which the inputs here may not show. A retry can fail too, or end in an electronic state that isn't the lowest."]}, "run_times": {"this_property": ["Our DFT code, r²SCAN single point (8 atoms, 60 k-points): 6 s on 4 vCPUs (AMD EPYC).", "Our DFT code, HSE06 single point with band energies, 2 runs (8 atoms, 80 k-points): 1.7 min (bands at 5 k-points) and 2.6 min (bands at 2 k-points) on 16 vCPUs (Intel Xeon).", "Our DFT code, HSE06 single point (8 atoms, 80 k-points): 80 s on 16 vCPUs (Intel Xeon).", "Our DFT code, r²SCAN single point with band energies (8 atoms, 5×5×5 k-mesh, bands at 4 k-points): 12 s on 4 vCPUs (AMD EPYC).", "Our DFT code, r²SCAN DFPT permittivity and Born charges with their ground state (8 atoms, 48 k-points): 3.1 min on 16 vCPUs (Intel Xeon).", "Our DFT code, r²SCAN DFPT Γ-point phonons with their ground state (8 atoms, 48 k-points): 11 min on 16 vCPUs (Intel Xeon).", "pydefect, finite-size charge corrections, 31 runs: 2 to 4 s each on 4 vCPUs, summing to 69 s.", "Our DFT code, HSE06 single point of the perfect supercell for the step to the valence-band top (48 atoms, 1 k-point): 23 s on 16 vCPUs (Intel Xeon).", "Our DFT code, HSE06 single point with band edges for the step to the valence-band top (8 atoms, 125 k-points): 50 s on 16 vCPUs (Intel Xeon).", "Its runs, timed or not, include those on the perfect crystal, and the semilocal search for the defect's structures."]}}